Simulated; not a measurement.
{"formula": "K2TlIrBr6", "space_group": "R-3", "property": "band gap", "method": {"name": "HSE06, without phonons or spin–orbit coupling, but for the values that name the coupling", "program": "dft", "known_error": "In our tests on nine compounds of Pd, Pt or Ir without moments, none an oxide, fluoride or chloride, HSE06 missed the measured gap by 0.3 eV on average, either way."}, "notes": ["If this gap lies between the filled and the empty d levels of Ir, excitations within that shell can absorb light far below it.", "HSE06's band edges were sought on its k-mesh, at points where the ground state's bands lie at or near their edges, and where its own levels pointed to a narrower gap. So a place that symmetry doesn't fix is usually taken from those bands, and is only rough.", "The change that spin–orbit coupling makes to the gap is from HSE06 made self-consistent with it.", "In our tests on five halides of Tl or Pb, HSE06's gap with the coupling was 0.4 to 1.0 eV narrower than the measured one.", "Coordinates of k are in the reciprocal axes of the conventional cell."], "structure": {"cell": {"a": 7.998, "c": 17.374}, "sites": [["K", "6c", 0, 0, 0.2598], ["Tl", "3a", 0, 0, 0], ["Ir", "3b", 0, 0, 0.5], ["Br", "18f", 0.0476, 0.2777, 0.5817]], "relaxed_in": "r²SCAN+rVV10", "starting_structure": "a calculated one from the Alexandria database"}, "values": {"band_gap_eV": 2.68, "gap_type": "indirect", "valence_top_at": "zone-boundary point k = (0, 0.5, 1)", "conduction_bottom_at": "zone-boundary point k = (0.5, 0, 0.5)", "least_direct_gap_eV": 2.85, "least_direct_gap_at": "near k = (0.24, −0.05, 1.24)", "band_gap_with_spin_orbit_eV": 2.45, "least_direct_gap_with_spin_orbit_eV": 2.66}, "ground_state": {"method": "r²SCAN+rVV10", "program": "dft", "energy_above_hull_meV_per_atom": 44, "band_gap_eV": 1.75, "band_gap_with_spin_orbit_eV": 1.5, "magnetic_order": "none"}, "run_times": {"this_property": ["HSE06 single point with band energies, 2 runs (10 atoms): 13 s (3×3×3 k-mesh, bands at 5 k-points) and 14 s (16 k-points, bands at 3 k-points) on 16 vCPUs (Intel Xeon).", "HSE06+SOC single point with band energies (10 atoms, 16 k-points, bands at 3 k-points): 93 s on 16 vCPUs (Intel Xeon).", "Together these used 32 vCPU-minutes."]}}